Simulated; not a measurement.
{"formula": "Ag2TeO3", "space_group": "P2_1/c", "property": "point defect", "of": {"defect": "Cl on O's site", "site": ["O", "4e", 0.2424, 0.531, 0.1799]}, "method": {"name": "r²SCAN supercell at one k-point, searched from several starting structures in PBEsol, corrected for its size, and set against HSE06's band edges", "program": "VASP 6.6.1, with our DFT code for the band edges and the permittivity, and pydefect 0.10.1 for the correction"}, "notes": ["The band edges are HSE06's, by our DFT code, 3.1 eV apart. Aligned by the mean electrostatic potential, HSE06's valence-band top lies 0.80 eV below r²SCAN's, and its conduction-band bottom 0.32 eV above r²SCAN's, whose gap is 2.00 eV with the supercell's settings. These values leave out spin–orbit coupling, which narrows the ground state's gap by 0.03 eV. Unless it is said below, a deep level stays put while those edges move, so its depth changes by that edge's shift.", "Only the nearest neighbours are listed, so longer bonds may be left out.", "The remaining notes are on the crystal's structure and ground state.", "r²SCAN puts Cu's and Ag's filled d levels too high, so such a compound's gap is typically 0.8 to 1.5 eV too narrow, and can close."], "caution": "Some of these results are doubtful; see the notes after them.", "structure": {"cell": {"a": 4.912, "b": 10.467, "c": 7.149, "beta": 93.43}, "sites": [["Ag", "4e", 0.2635, 0.0737, 0.3861], ["Ag", "4e", 0.2625, 0.7521, 0.8867], ["Te", "4e", 0.2427, 0.0978, 0.8642], ["O", "4e", 0.1409, 0.611, 0.6277], ["O", "4e", 0.2424, 0.531, 0.1799], ["O", "4e", 0.2753, 0.2377, 0.6997]], "relaxed_in": "r²SCAN", "starting_structure": "a measured one from the Crystallography Open Database"}, "values": {"stable_charges": null, "transition_levels": null, "formation_energy_with_fermi_level_at_valence_band_top_eV": null, "formation_energy_with_fermi_level_in_mid_gap_eV": null}, "ground_state": {"method": "r²SCAN", "program": "our DFT code", "energy_above_hull_meV_per_atom": 32, "magnetic_order": "none"}, "notes_on_the_results": {"notes": ["Charges from +1 to −1 were calculated, in a supercell of 96 atoms whose images lie 11.8 Å apart. There, at one mean-value k-point, away from Γ, VASP relaxed 14 defect structures with PBEsol, and then, with r²SCAN, the best at each charge that the defect held. A relaxation stops, often at its first step in the second functional, once it is predicted to gain under 4 meV more in the first or 8 meV in the second, and that gain is counted. One that runs out of steps may have up to 50 meV left. The size correction (after Kumagai and Oba) uses a static permittivity of 10.0 to 13.6 by axis. Of two sites it is on the one that is lowest at a charge of +1, by 0.50 eV in PBEsol. Its other charges were started only there, and on another site its levels may differ.", "The defect's levels aren't settled, since at a charge of 0 the whole cell rearranged. Started from the same rearrangement, the perfect supercell gains nothing that matters in PBEsol, so the rearrangement is the defect's own, and reaches too far for this cell.", "The study goes on without counting those runs of the defect, so none of the numbers below is settled. As the Fermi level rises through the gap, the defect's charge goes from +1 to −1. (+1/−1) lies 1.95 eV above the valence-band top and 1.17 eV below the conduction-band bottom. It takes more than one electron at once (negative U), and there the charge 0 lies 0.12 eV higher. A missing state could only deepen the donor level.", "At a charge of +1, it has 5 Ag at 2.52 to 2.94 Å and 1 Te at 3.04 Å, where O had 1 Te at 1.89 Å and 4 Ag at 2.38 to 2.71 Å, and lies 0.5 Å off the site. At a charge of −1, it has 5 Ag at 2.61 to 2.80 Å, where O had 1 Te at 1.89 Å and 4 Ag at 2.38 to 2.71 Å (of which 1 Te is now 3.45 Å away), and lies 0.9 Å off the site, and one O atom has moved 1.0 Å off its site.", "Formation energy, not settled: 1.06 eV with the Fermi level in mid-gap (−0.50 eV at the valence-band top and 0.27 eV at the conduction-band bottom), with chemical potentials, counted from the elements at 0 K, of −1.28 eV for Cl and −0.84 eV for O, in equilibrium with solid TeO₂ from the Materials Project, solid Ag₁₃O₆Te (structure by analogy), solid AgTeO₃ from the Materials Project and solid AgCl from the Materials Project. By these energies the crystal can't form from O₂ at 1000 K and 1 bar (−1.10 eV for O), so, of the growths that its competing phases allow, the one that needs the least of that gas is taken, whether or not it is the best. Where the energy is below zero, the defect would form until it had moved the Fermi level. These energies put the crystal 32 meV per atom above its competing phases of other formulas, so it is taken as level with them, which narrows the chemical potentials' range or fixes them.", "At a charge of −1 the defect can capture a hole from the valence-band top, which frees 1.83 eV. Its luminescence isn't settled, since its levels aren't, so these numbers are only for information. The atoms then move, by 6.4 amu^½ Å in mass-weighted distance, and give 0.48 eV to phonons, so the emission peaks at 1.34 eV. Of that relaxation, 0.15 eV is the correction for the cell's size, mostly for the ions' polarisation beyond it. The motion and its forces are only those within the cell. By the forces that set off that motion, the phonons' mean energy is 41 meV, and so the Huang–Rhys factor is 12. That makes the band 0.33 eV wide at half its height in the cold, and 0.41 eV at 300 K. The two states' parabolas cross 0.93 eV up, which is the classical barrier to capture without light. Any error in HSE06's gap passes into these energies. This capture is at the level (0/−1), 1.83 eV above the valence-band top and 1.29 eV below the conduction-band bottom. That isn't among the levels above, since the state at a charge of 0 misses being stable by 0.12 eV where it comes nearest. In that state, with one unpaired electron and 77% of the atoms' spin on one Te, one Ag and two O, it has 5 Ag at 2.64 to 2.76 Å, where O had 1 Te at 1.89 Å and 4 Ag at 2.38 to 2.71 Å (of which 1 Te is now 3.29 Å away), and lies 0.7 Å off the site, and one Te atom has moved 1.0 Å away from the defect's site.", "At a charge of 0 and −1 at least one starting structure didn't settle, or rearranged the whole cell, and is left out. It didn't settle on every site, so a lower one may have been missed.", "These further numbers aren't settled. Another state at a charge of 0 isn't counted, since the whole cell rearranged. If it is counted, then by r²SCAN's own states, at +1, 0 and −1, the uncounted state at a charge of 0 misses being stable by 0.74 eV."], "on_the_method": {"known_error": "Twenty donors' levels were 0.15 eV from measured ones on average, but the seven deeper than 0.1 eV were 0.4 off and the worst 1.4; formation energies were 0.5 eV off for Schottky and Frenkel pairs, nearly all in halides, and a like calculation of neutral oxygen vacancies was 0.8 eV off."}}, "run_times": {"this_property": ["Our DFT code, r²SCAN single point (24 atoms, 36 k-points): 12 s on 4 vCPUs (AMD EPYC 9R45).", "Our DFT code, HSE06 single point with band energies (24 atoms, 45 k-points, bands at 1 k-point): 5.6 min on 16 vCPUs (AMD EPYC).", "Our DFT code, r²SCAN single point with band energies (24 atoms, 72 k-points, bands at 4 k-points): 14 s on 16 vCPUs (AMD EPYC).", "Our DFT code, r²SCAN DFPT Γ-point phonons, permittivity and Born charges with their ground state (24 atoms, 48 k-points, further k-points of its own for the field's response): 2.0 min on 16 vCPUs (Intel Xeon).", "pydefect, finite-size charge corrections, 14 runs: 1 to 3 s each on 4 vCPUs, summing to 28 s.", "Its runs, timed or not, include those on the perfect crystal, and any on an element, but not those behind its hull of competing phases."]}}